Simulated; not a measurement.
{"material": "amorphous Ge₄₉Te₃₃Se₁₈", "family": "infrared chalcogenide glasses", "design": {"base": "Ge", "second": "Te", "second_percent": 33, "third": "Se", "third_percent": 18, "fourth": null, "fourth_percent": 0}, "nominal_atomic_percent": {"Ge": 49.0, "Se": 18.0, "Te": 33.0}, "method": "One cell of this glass, which learned potentials quenched from the melt and DFT then relaxed. One cell's values scatter about the glass's. The melts were cooled under a load, which was chosen to bring six trial glasses near their measured densities. So fast a quench leaves more disorder than a real glass has, and the composition may really crystallise or unmix. VASP then calculated the cells in r²SCAN+rVV10 at one k-point, without spin. A cell counts as relaxed if no force is over 0.15 eV/Å. A learned potential proposes how the ions follow a strain or a field, and directions in which it slides are pinned. That can leave one cell's modulus a fifth too high. The moduli are Voigt's averages, an upper bound. Neighbours are counted within 0.4 Å of the sum of their covalent radii but not across four-membered rings, and their means are over the atoms. The mean bond length averages each kind of bond's median. The formation energy is from the elements' crystals and molecules, whose runs had their own cutoff and k-meshes, with no correction. The electrons' responses are plain r²SCAN's. The spectrum is of independent electrons on a finer mesh, with the empty bands raised by HSE06's shift. Tauc's line is fitted where α is 100,000 to 400,000 per cm. The index is at 1550 nm, from that spectrum alone. The index leaves out the defects' absorption, below the Tauc gap or under 0.25 eV in r²SCAN. A nearly gapless cell's index can be a fifth from the others'.", "check_against_measurements": {"summary": "Against measurements on chalcogenide films and glasses, this method's mean error, and its root-mean-square error in a change, were: density 3% low and 4% (32 cases, and 1 with no value); Young's modulus 14% low and 20% (32 cases); index 7% high and 11% (18 cases); dielectric constant κ 4% high and 24% (8 cases, and 2 with no value); Tauc gap 22% low and 29% (27 cases). Over amorphous materials of all sorts, they were 1% high and 2% for 50 bond lengths, and 1% high and 13% for 53 coordination numbers. Between like materials the Tauc gap did no better than predicting no change. There were too few cases to judge dielectric constant κ. No formation energy or thermal conductivity was compared.", "properties": {"density": {"bar": "met", "least_change_taken_as_resolved": "10%"}, "Young's modulus": {"bar": "missed, with an error in a change of 20%, against a bar of 13% and 44% for predicting no change", "least_change_taken_as_resolved": "22%"}, "refractive index": {"bar": "missed, with an error in a change of 11%, against a bar of 3.5% and 22% for predicting no change", "least_change_taken_as_resolved": "13%"}, "mean bond length": {"bar": "missed, with an error in a change of 2.7% among films, against a bar of 2% and 22% for predicting no change", "least_change_taken_as_resolved": "4%"}, "mean coordination number": {"bar": "missed, with an error in a change of 13% (15% among films), against a bar of 10% and 69% for predicting no change", "least_change_taken_as_resolved": "17%"}}, "failed": {"Tauc gap, between like materials": "an error in a change of 29%, against a bar of 9% and 24% for predicting no change"}}, "atoms_in_the_cell": {"Ge": 49, "Se": 18, "Te": 33}, "density_g_per_cm3": 5.392, "youngs_modulus_gpa": 32.3, "mean_coordination": 3.02, "mean_bond_length_angstrom": 2.647, "formation_energy_ev_per_atom": 0.005, "bulk_modulus_gpa": 25.606, "shear_modulus_gpa": 12.522, "failures": [], "structure_from_the_learned_potential": {"cubic_cell_side_angstrom": 14.18, "positions_angstrom": {"Ge": [[2.776, 2.005, 1.657], [1.28, 10.232, 13.154], [8.421, 9.146, 7.295], [10.37, 1.065, 4.683], [10.546, 7.463, 3.25], [4.858, 9.336, 12.029], [5.865, 3.957, 0.726], [2.934, 4.377, 5.758], [7.053, 0.184, 9.149], [10.365, 12.982, 3.56], [7.34, 12.56, 11.173], [3.172, 7.621, 8.676], [1.023, 12.008, 9.504], [0.715, 7.446, 7.861], [4.354, 8.58, 3.753], [8.794, 8.843, 10.803], [11.754, 3.202, 1.483], [13.522, 1.744, 7.404], [11.854, 2.887, 3.959], [9.43, 0.29, 0.225], [6.024, 5.092, 2.969], [3.813, 12.619, 0.618], [11.56, 12.13, 9.897], [2.145, 6.772, 0.235], [5.207, 11.177, 6.745], [10.188, 4.524, 14.02], [5.508, 4.371, 8.531], [6.488, 13.688, 4.712], [2.075, 3.969, 9.517], [11.039, 5.4, 10.752], [12.776, 8.553, 8.637], [4.845, 9.493, 9.433], [1.361, 12.742, 5.689], [7.167, 7.197, 1.794], [7.859, 4.32, 6.636], [9.02, 1.182, 7.762], [3.45, 1.037, 12.267], [13.857, 4.559, 12.501], [1.344, 4.14, 3.627], [4.471, 7.681, 13.879], [13.525, 10.228, 3.22], [8.484, 10.162, 3.504], [12.974, 8.481, 11.068], [13.75, 5.905, 4.202], [3.464, 11.246, 12.766], [8.662, 2.941, 10.938], [9.26, 5.911, 4.841], [3.202, 11.777, 3.07], [13.321, 11.459, 13.171]], "Se": [[8.674, 5.377, 11.457], [2.071, 0.086, 0.075], [12.811, 10.849, 8.081], [13.503, 12.39, 4.545], [6.256, 2.343, 10.132], [2.869, 13.927, 4.266], [1.056, 14.062, 7.73], [3.476, 2.939, 7.804], [6.419, 6.202, 13.67], [1.139, 8.93, 11.15], [12.572, 6.667, 2.251], [11.609, 10.363, 11.766], [5.472, 9.092, 1.497], [8.218, 1.944, 5.558], [11.654, 3.316, 12.206], [9.331, 8.306, 1.33], [5.441, 11.425, 4.128], [1.516, 9.085, 1.0]], "Te": [[3.574, 3.631, 13.732], [7.259, 10.085, 12.756], [5.073, 3.183, 4.717], [3.686, 5.76, 10.535], [2.533, 10.7, 6.829], [12.083, 6.915, 12.9], [5.797, 14.067, 13.84], [9.827, 3.601, 8.376], [4.32, 6.551, 6.537], [0.093, 3.65, 0.877], [0.619, 8.025, 5.324], [8.824, 11.162, 9.272], [1.049, 2.141, 10.975], [0.016, 4.972, 8.291], [5.195, 13.897, 7.243], [8.131, 2.64, 13.836], [8.278, 12.865, 1.883], [8.589, 12.187, 5.625], [8.681, 4.288, 2.845], [3.18, 6.237, 2.681], [5.438, 1.289, 2.1], [10.498, 7.389, 8.11], [9.687, 13.655, 11.944], [7.104, 8.02, 4.746], [11.06, 9.649, 4.575], [11.767, 4.874, 5.656], [11.333, 0.028, 7.002], [6.877, 7.724, 9.111], [11.984, 11.223, 1.167], [13.697, 13.456, 11.536], [14.121, 1.837, 4.696], [3.583, 12.768, 10.67], [11.844, 0.595, 1.139]]}}, "structure_relaxed_by_dft": {"cubic_cell_side_angstrom": 14.146, "positions_angstrom": {"Ge": [[2.768, 2.041, 1.748], [1.279, 10.25, 13.052], [8.229, 9.236, 7.113], [10.217, 1.117, 4.563], [10.58, 7.466, 3.369], [4.916, 9.358, 11.914], [5.898, 3.996, 0.899], [2.818, 4.339, 5.803], [7.016, 0.048, 9.17], [10.171, 12.874, 3.712], [7.293, 12.45, 11.279], [3.176, 7.641, 8.692], [0.999, 12.007, 9.456], [0.712, 7.427, 7.881], [4.293, 8.6, 3.615], [8.784, 8.673, 10.702], [11.773, 3.165, 1.45], [13.441, 1.715, 7.297], [11.804, 2.913, 3.95], [9.393, 0.201, 0.277], [6.186, 5.211, 3.254], [3.812, 12.528, 0.671], [11.466, 12.16, 9.719], [2.085, 6.881, 0.2], [5.306, 11.158, 6.774], [10.258, 4.479, 13.989], [5.48, 4.381, 8.427], [6.435, 13.675, 4.718], [2.125, 3.958, 9.582], [10.876, 5.326, 10.573], [12.71, 8.538, 8.601], [4.844, 9.556, 9.341], [1.408, 12.663, 5.678], [7.084, 7.173, 1.637], [8.096, 4.246, 6.925], [9.052, 0.844, 7.668], [3.348, 1.042, 12.416], [13.707, 4.743, 12.405], [1.324, 4.13, 3.58], [4.434, 7.699, 13.738], [13.499, 10.108, 3.158], [8.463, 9.949, 3.337], [12.844, 8.466, 11.059], [13.748, 5.936, 4.191], [3.482, 11.26, 12.685], [8.591, 2.785, 10.889], [9.335, 5.944, 5.033], [3.256, 11.664, 3.16], [13.31, 11.509, 13.06]], "Se": [[8.509, 5.243, 11.208], [2.023, 0.062, 0.226], [12.818, 10.831, 8.022], [13.705, 12.369, 4.242], [6.229, 2.276, 10.025], [2.956, 13.872, 4.33], [1.039, 14.0, 7.707], [3.406, 2.886, 7.808], [6.378, 6.239, 13.499], [1.088, 8.704, 11.245], [12.559, 6.733, 2.243], [11.578, 10.448, 11.668], [5.43, 9.134, 1.403], [8.149, 2.017, 5.656], [11.618, 3.315, 12.118], [9.321, 8.386, 1.444], [5.527, 11.381, 4.141], [1.54, 9.205, 1.01]], "Te": [[3.576, 3.65, 13.783], [7.378, 9.978, 12.722], [5.043, 3.178, 4.792], [3.792, 5.748, 10.508], [2.614, 10.646, 6.793], [11.739, 6.931, 12.835], [5.773, 14.052, 13.843], [10.068, 3.254, 8.459], [4.245, 6.497, 6.543], [0.112, 3.744, 0.794], [0.647, 8.082, 5.319], [8.783, 11.058, 9.25], [1.013, 2.206, 11.084], [0.038, 4.963, 8.424], [5.158, 13.88, 7.248], [8.176, 2.662, 13.845], [8.227, 12.526, 1.84], [8.503, 12.35, 5.835], [8.752, 4.386, 2.94], [3.126, 6.263, 2.619], [5.452, 1.369, 2.152], [10.372, 7.497, 7.981], [9.671, 13.567, 11.929], [6.945, 7.85, 4.649], [10.972, 9.803, 4.562], [11.83, 4.874, 5.724], [11.438, 14.076, 6.717], [6.807, 7.691, 8.99], [11.983, 11.102, 1.078], [13.662, 13.532, 11.419], [14.089, 1.798, 4.589], [3.497, 12.916, 10.666], [11.865, 0.558, 1.105]]}}, "run_times": ["melt and quench on a learned NEP in LAMMPS, and an anneal on PET-MAD-S 1.6, 6 runs (100 atoms): 792 to 1,772 s each on 4 vCPUs (AMD EPYC, Intel Xeon).", "r²SCAN+rVV10 relaxation in VASP, 5 runs (100 atoms): 545 to 839 s each on 16 vCPUs (AMD EPYC, Intel Xeon).", "r²SCAN response to a field in VASP, with no result: 128 s on 16 vCPUs (AMD EPYC).", "r²SCAN+rVV10 elastic constants in VASP, with no result: 307 s on 16 vCPUs (AMD EPYC).", "HSE06 levels in VASP, 4 runs (100 atoms): 202 to 253 s each on 16 vCPUs (AMD EPYC, Intel Xeon).", "r²SCAN optical spectrum in VASP, 4 runs (100 atoms): 464 to 769 s each on 16 vCPUs (AMD EPYC, Intel Xeon).", "r²SCAN response to a field in VASP, 3 runs (100 atoms): 1,981 to 3,556 s each on 16 vCPUs (AMD EPYC, Intel Xeon).", "r²SCAN+rVV10 force constants in VASP, 3 runs (100 atoms): 561 to 768 s each on 16 vCPUs (AMD EPYC).", "r²SCAN+rVV10 elastic constants in VASP, 4 runs (100 atoms): 1,130 to 1,363 s each on 16 vCPUs (AMD EPYC)."]}